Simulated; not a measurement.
{"formula": "GdGa0.75Sc0.25O3", "space_group": "Pnma", "property": "random alloy", "of": {"alloy": "GdGa1-xScxO3", "x": 0.25}, "method": {"name": "r²SCAN on a special quasirandom cell of 80 atoms, at 0 K and without the entropy of mixing; the gap is HSE06's without spin–orbit coupling, from that cell's highest filled level to its lowest empty one", "program": "The DFT code, and icet 4.0 for the arrangement", "known_error": "In our tests on crystals other than halides to which it gave 4 to 6 eV, HSE06 missed 14 measured band gaps by 0.4 eV on average, nearly always too narrow, and 28 edges of absorption by as much, either way."}, "notes": ["The gap is that of one small arrangement, whose outermost levels may lie on a few atoms, so it can differ in a larger cell.", "In our tests two codes' mixing energies differed by up to 1.3 meV per atom, which here would be 0.03 eV in the interaction parameter.", "r²SCAN can choose the wrong magnetic order for an end member, or give one to a crystal that really has none.", "The cell holds only 4 Sc atoms, so it is a rough stand-in for a random alloy.", "The distances are means over each shared site's 6 nearest atoms."], "structure": {"cell": {"a": 5.601, "b": 7.693, "c": 5.359}, "sites": [["Gd", "4c", 0.0614, 0.25, 0.4838], [{"Ga": 0.75, "Sc": 0.25}, "4a", 0, 0, 0], ["O", "4c", 0.4661, 0.25, 0.6031], ["O", "8d", 0.1992, 0.5536, 0.6982]], "relaxed_in": "r²SCAN", "starting_structure": "one between the relaxed GdGaO3 and GdScO3, both begun in the structure of GdGaO3, which is a calculated one from the Materials Project"}, "values": {"band_gap_eV": 5.98, "mixing_energy_meV_per_atom": 5.6, "interaction_parameter_eV_per_shared_site": 0.149, "formation_energy_eV_per_atom": -3.148, "net_spin_moment_μB_per_atom": 0.0, "mean_sizes_of_spin_moments_in_atomic_spheres_μB": {"Gd": 6.86}, "density_g_per_cm3": 7.73, "volume_Å3_per_atom": 11.55, "volume_above_vegards_law_percent": 0.1, "mean_nearest_neighbour_distances_Å": {"Ga–O": 2.0, "Sc–O": 2.07}}, "ground_state": {"method": "r²SCAN", "program": "dft", "energy_above_hull_meV_per_atom": 24}, "notes_on_the_results": {"notes": ["Among measured and predicted phases the hull is of Gd3Ga5O12 (Ia-3d), Gd3GaO6 (Cmc2_1) and GdScO3 (Pnma), and lies 18 meV per atom below the end members in this structure, from which the mixing energy is taken.", "The cell's spins were started in the antiferromagnetic order that was found for GdGaO3. No other start was tried, so a lower state may exist, and a real alloy's spins may be disordered. The mixing energy is taken from each end member's own lowest state, which for GdScO3 is antiferromagnetic.", "The structure is the supercell's average, in GdGaO3's symmetry, and the atoms lie up to 0.14 Å from its sites. A learned potential took the relaxation's first steps, and DFT finished it.", "The formation energy is relative to ferromagnetic hcp Gd, α-Ga, hcp Sc (ferromagnetic in r²SCAN, unlike the real metal; the moments lower that metal by about 40 meV per Sc atom) and O₂ molecules."]}, "run_times": {"this_property": ["r²SCAN single point, 15 runs (spin-polarised): from 9 s (20 atoms, 36 k-points, light settings) to 2.1 min (20 atoms, 200 k-points) on 4 vCPUs, summing to 7.1 min.", "r²SCAN single point, 7 runs (40 atoms, spin-polarised, light settings): from 11 s (3×3×3 k-mesh) to 15 s (24 k-points) on 16 vCPUs (AMD EPYC), summing to 88 s.", "r²SCAN single point (40 atoms, 18 k-points, spin-polarised, light settings): 3 s on one H100 GPU.", "r²SCAN relaxation (20 atoms, 36 k-points, spin-polarised, 5 steps): 40 s on 4 vCPUs (Intel Xeon Platinum 8488C).", "r²SCAN single point with band energies (20 atoms, 200 k-points, bands at 73 k-points, spin-polarised): 4 s on one H100 GPU.", "r²SCAN single point with band energies (20 atoms, 200 k-points, bands at 15 k-points, spin-polarised): 54 s on 4 vCPUs (AMD EPYC 9R45).", "The learned potential PET-OMat, first guess at the structure, which DFT may not use (20 atoms): 7 s on 4 vCPUs (Intel Xeon).", "r²SCAN single point, 12 runs (20 atoms, spin-polarised): from 12 s to 27 s (both of those: 36 k-points, light settings) on 4 vCPUs, summing to 4.1 min.", "r²SCAN single point, 13 runs (spin-polarised): from 13 s (40 atoms, 3×3×3 k-mesh, light settings) to 4.8 min (80 atoms, 48 k-points) on 16 vCPUs (Intel Xeon), summing to 8.8 min.", "r²SCAN relaxation, 3 runs (spin-polarised): from 9 s (20 atoms, 36 k-points, 6 steps) to 4.6 min (80 atoms, 3×3×3 k-mesh, 5 steps) on 16 vCPUs (Intel Xeon), summing to 5.0 min.", "r²SCAN single point with band energies, 4 runs (spin-polarised): from 23 s (20 atoms, 150 k-points, bands at 4 k-points) to 7.5 min (80 atoms, 48 k-points, bands at 36 k-points) on 16 vCPUs (Intel Xeon), summing to 16 min.", "The learned potential PET-OMat, relaxations of the shaken end members, with the choice of their supercell (80 atoms): 39 s on 4 vCPUs (AMD EPYC).", "icet and the learned potential PET-OMat, search for a special quasirandom structure, and its relaxation to start DFT from (80 atoms): 42 s on 4 vCPUs (AMD EPYC).", "HSE06 single point (80 atoms, 8 k-points, spin-polarised): 2.8 min on 32 vCPUs (Intel Xeon).", "Together these used 11 vCPU-hours and 7 s of an H100.", "Its runs, timed or not, include those on its pure end members."]}}